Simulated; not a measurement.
{"formula": "Mn2ZnAs2", "space_group": "P-3m1", "property": "relaxed structure and ground state", "method": {"name": "rev-vdW-DF2", "program": "VASP 6.6.1", "in_general": "The crystal is relaxed with density functional theory in VASP, a plane-wave PAW code, using rev-vdW-DF2, a nonlocal van der Waals functional, with spin. DFT starts from a learned potential's guess (PET-MAD or PET-OMat) where that lies near the starting structure, and from the starting structure too where the guess goes far. A few collinear magnetic orders are tried wherever a moment survives, and the relaxation keeps the starting symmetry unless such an order lowers it. All this is at 0 K, for perfectly ordered crystals, without zero-point energy, spin–orbit coupling or a Hubbard U. VASP gives the energies, forces and stresses, and our own optimiser moves the atoms and the cell, with the stress corrected for the finite cutoff.", "caveats": ["This functional's exchange is a GGA's, which makes a magnetic insulator's gap far too narrow, or closes it. In our test rev-vdW-DF2 gave NiCl₂ 1.0 eV, where HSE06 gave 4.2.", "This follows a structure of 1991, with all the Zn in octahedra. The real crystal may have Zn and Mn mixed."]}, "notes": ["This functional's exchange is a GGA's, which makes a magnetic insulator's gap far too narrow, or closes it. In our test rev-vdW-DF2 gave NiCl₂ 1.0 eV, where HSE06 gave 4.2."], "structure": {"cell": {"a": 3.909, "c": 6.641}, "sites": [["Mn", "2d", "1/3", "2/3", 0.3996], ["Zn", "1a", 0, 0, 0], ["As", "2d", "1/3", "2/3", 0.7655]], "relaxed_in": "rev-vdW-DF2", "starting_structure": "a calculated one from the Materials Project", "before_relaxation": {"space_group": "P-3m1", "cell": {"a": 3.958, "c": 6.418}, "sites": [["Mn", "2d", "1/3", "2/3", 0.3775], ["Zn", "1a", 0, 0, 0], ["As", "2d", "1/3", "2/3", 0.7563]]}}, "values": {"volume_Å3_per_atom": 17.58, "density_g_per_cm3": 6.14, "formation_energy_eV_per_atom": 0.042, "band_gap_eV": 0.0, "magnetic_order": "antiferromagnetic", "net_spin_moment_μB_per_formula_unit": 0.0, "largest_atomic_spin_moment_μB": 3.12}, "notes_on_the_results": {"notes": ["Relaxed Mn₂ZnAs₂: space group P-3m1, 5 atoms in the primitive cell, 17.58 Å³ per atom, 6.14 g/cm³", "Neighbours: Mn has 4 As (1 at 2.43 and 3 at 2.51 Å) and 3 Mn at 2.62 Å [MnAs₄ tetrahedron, angles 102 to 116°]. Zn has 6 As at 2.74 Å [ZnAs₆ octahedron]. As has 4 Mn (1 at 2.43 and 3 at 2.51 Å) and 3 Zn at 2.74 Å. The shortest Mn–Zn distance is 3.48 Å and Zn–Zn 3.91 Å.", "Formation energy: 0.042 eV per atom, from antiferromagnetic γ-Mn (space group I4/mmm, not its usual form), hcp Zn (space group P6_3/mmc) and grey As (space group R-3m).", "Magnetism: antiferromagnetic, with no net moment. Spins are opposed in all of the Mn–Mn pairs at 2.62 Å. The spins form (001) layers 1.3 to 5.3 Å apart, two up and two down. The moments within atomic spheres, whose radii are about 0.4 of each atom's shortest bond and so grow with it, are Mn ±3.12, Zn ±0.07 μB.", "This is the lowest state found from 22 collinear starts. On one structure close to the final one, rougher runs with fewer k-points give the states these energies in meV per Mn, by the share of Mn–Mn pairs that are opposed: this order (all at 2.62 Å and none at 5.77 Å), −242; all at 2.62 Å and all at 5.77 Å, −237; 2/3 at 2.62 Å and 2/3 at 5.77 Å, −133; 1/3 at 2.62 Å and 1/3 at 5.77 Å, −60; parallel (2.4 μB on Mn), 0. With each relaxed and with the full k-points, this state lies 159 meV per Mn below parallel spins. The list leaves out further states, from −18.2 up.", "Band gap (rev-vdW-DF2): none, so it is a metal. The density of states at the Fermi level, averaged over about 0.1 eV, is 0.45 per eV per atom."]}, "run_times": {"this_calculation": ["The learned potential PET-OMat, first guess at the structure, which DFT may not use (5 atoms): 8 s on 4 vCPUs (AMD EPYC).", "VASP, rev-vdW-DF2 single point, 29 runs: from 27 s (5 atoms, 75 k-points, spin-polarised, light settings) to 5.8 min (10 atoms, 256 k-points, spin-polarised, light settings) on 16 vCPUs, summing to 55 min.", "VASP, rev-vdW-DF2 single point (20 atoms, 96 k-points, spin-polarised, light settings): 5.2 min on 32 vCPUs (Intel Xeon).", "The learned potential PET-OMat, finite-difference Hessian to precondition DFT's relaxation, 5 runs: from 9 s to 12 s (both of those: 5 atoms) on 4 vCPUs (AMD EPYC), summing to 56 s.", "VASP, rev-vdW-DF2 relaxation, 5 runs (spin-polarised): from 4.4 min (5 atoms, 288 k-points, 5 steps) to 13 min (10 atoms, 144 k-points, 7 steps) on 16 vCPUs, summing to 37 min.", "VASP, rev-vdW-DF2 single point with band energies (10 atoms, 300 k-points, bands at 95 k-points, spin-polarised): 8.0 min on 16 vCPUs (AMD EPYC).", "Together these used 29 vCPU-hours."]}}